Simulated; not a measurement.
{"step": "cyclo[CCCHCHCH]* → CCHCHCHC*", "covered_by": "O*, 12 in the cell, or 10.7 a nm²", "face": "Mo(110)", "about": "Part of a network of reactions for the thermal atomic layer deposition of Mo on itself. The slab was cut from the crystal at rev-vdW-DF2's lattice (a = 3.149 Å), and is 6.7 Å thick, with its lowest 50% of atoms held. In rev-vdW-DF2's tests of this slab with Cl, CO and an adatom, a finer k-mesh than the energies' moved an energy of adsorption by up to 0.03 eV (1.5%), a wider cell (where the site was the same) by 0.02 eV (0.8%), and more held layers by 0.02 eV (0.9%), where the percentages are of those energies' mean size. ", "method": "Plane-wave PAW DFT in our DFT code. rev-vdW-DF2 made the structures and vibrations, from starts that learned potentials proposed, and r²SCAN+rVV10, optB88-vdW and RPBE are single points on those structures. optB88-vdW is close kin to rev-vdW-DF2, so their agreement shows little. RPBE has no dispersion, so it binds large fragments too weakly, to the slab and to each other. A star marks what is adsorbed. Energies are electronic, with no zero-point energy unless they say so. PET-MAD ran with D3 dispersion. The slab is Mo64, with its lowest 32 atoms held, in a cell of 1.12 nm² by 25 Å, with a dipole correction. Its k-mesh is 2×2 shifted for structures and 3×3 for energies, which are extrapolated from a Gaussian smearing of 0.2 eV. Each energy had a search for lower electronic states. rev-vdW-DF2's also tested for a magnet, and the other methods have spin only where it found one. In a bond or a structure the slab's atoms are marked (s) and the layer's (l), and z is from the slab's highest atom under the layer alone. Atoms count as bonded within 1.22 times the sum of their covalent radii plus 0.1 Å, and hollows of different stacking aren't told apart. Wavenumbers are with the slab held still, so by the reduced mass the stretch of a bond to one of its atoms is too low, by up to about half where that atom is much the lighter. The layer is held still too, so the stretch of a heavy atom's bond to one of its light atoms can be several times too low. The layer's copies are spectators, and whatever the equation names is added to them. Every structure has that same count, which stay whole on the slab but are arranged anew, and its energy is taken against the layer alone, as its own search arranged it, which needn't be the lowest way. What is added can squeeze the spectators into the rest of a small cell, which can cost more than on a wide face at this coverage. Only a metal atom that is added, bare or in a complex, may bond to spectators, and not if one of its ligands is their like. Any other bond to one counts as another species, and so as another step. Whether such a layer would form, or last at a process's temperature, isn't tested here. Each reactant and product is at its lowest found, in a cell of its own with the whole layer.", "the_layer_alone_in_rev-vdW-DF2": {"copies_by_their_bonds": {"O to 3 Mo": 11, "O to 4 Mo": 1}}, "search": "The learned potential PET-MAD began 18 scans and 40 guesses with the bonds half made, tried tops in 64 further arrangements of the spectators, and refined the lowest. Another search began from a low pose of cyclo[CCCHCHCH]* that DFT had relaxed. DFT tried only the lowest few paths, and a lower one may exist. Moves between sites, of the spectators too, are taken to be faster than the step.", "known_errors": ["Against 15 barriers of small molecules on Ru, Rh, Ir and NiAl, derived from measurements (three are those of functionals that match molecular beams, one of them RPBE), the mean absolute error was 0.41 eV (46% of the mean size) in rev-vdW-DF2, 0.50 (55%) in r²SCAN+rVV10, 0.35 (39%) in optB88-vdW and 0.16 (18%) in RPBE. On average rev-vdW-DF2 put the 7 from the gas 0.56 eV (77%) too low, the 5 splittings on the surface 0.29 eV (31%) too low and the 3 recombinations 0.28 eV (22%) too high. In rev-vdW-DF2, 29 differences between them of over 0.2 eV (0.87 on average) were 58% off, and 86% had the right sign. So rev-vdW-DF2 missed our pass mark (0.2 eV and 25%, with differences under 50% off and 85% right in sign). RPBE met it. Trends between faces are barely tested. No measured case had a halogen, a precursor or a large ligand, or was on Mo or a silicide.", "That check is of clean faces. Among spectators only two values were checked, water's binding among O on Ru and CO's barrier to burning among O on Rh (with 0.44 of a layer, against the measured 0.5), and the mean absolute error was 0.18 eV (20% of the mean size) in rev-vdW-DF2, 0.33 (37%) in r²SCAN+rVV10, 0.18 (21%) in optB88-vdW and 0.27 (30%) in RPBE. These are too few for a pass.", "A lower arrangement may exist. A fragment that is no step's reactant has seldom had such a start.", "Of 161 random states and tops on covered faces, a search twice as long from another seed found one lower by over 0.1 eV for 29 (18%), by 1.12 eV at most, and only a higher one for 25. It found one for 1 of the 2 that had none.", "In 14 random cases with no spin in the narrower cells, VASP's r²SCAN+rVV10 gave the saddles' heights over their two ends within 0.008 eV of this program's on average (1.0% of their mean size), and 0.04 eV at worst."], "outcome": "The top is a saddle that was converged on DFT's forces, with a negative curvature along its mode. DFT relaxations from its two sides gave the structures before and after it. Those could stop at 0.05 eV/Å, so either may be a shelf and no true minimum.", "top_above_the_reactants_eV": {"covered": {"rev-vdW-DF2": 0.72, "r²SCAN+rVV10": 0.77, "optB88-vdW": 0.72, "RPBE": 0.83, "range": "0.11 eV, 14% of their mean size (0.05 eV without RPBE)"}, "clean": {"rev-vdW-DF2": 0.83, "r²SCAN+rVV10": 0.81, "optB88-vdW": 0.84, "RPBE": 0.86}}, "top_above_the_products_eV": {"covered": {"rev-vdW-DF2": 1.13, "r²SCAN+rVV10": 1.26, "optB88-vdW": 0.96, "RPBE": 0.63, "range": "0.63 eV, 63% of their mean size (0.30 eV without RPBE)"}, "clean": {"rev-vdW-DF2": 1.26, "r²SCAN+rVV10": 1.27, "optB88-vdW": 1.33, "RPBE": 1.3}}, "reaction_energy_eV": {"covered": {"rev-vdW-DF2": -0.41, "r²SCAN+rVV10": -0.49, "optB88-vdW": -0.24, "RPBE": 0.2, "range": "0.69 eV, 206% of their mean size (0.25 eV without RPBE)", "signs": "differ, but only by RPBE's"}, "clean": {"rev-vdW-DF2": -0.43, "r²SCAN+rVV10": -0.46, "optB88-vdW": -0.48, "RPBE": -0.44}}, "rise_of_the_top_from_the_clean_face_eV": {"r²SCAN+rVV10": 1.09, "optB88-vdW": 0.81, "RPBE": 0.87, "signs": "agree"}, "rates": {"about": "By transition-state theory, at kT/h over the highest in free energy of the top and the two sides, with no tunnelling, diffusion or count of equivalent paths. Where two fragments meet, a constant is per site, and is to be multiplied by both coverages. The adsorbate's atoms vibrate harmonically on a rigid slab, with imaginary modes and those under 50 cm⁻¹ raised to that, which understates the entropy of what is loosely bound. They leave out the layer's own vibrations and the entropy of its arrangements.", "°C": [200, 300, 400], "forward": {"rev-vdW-DF2_zero_point_change_to_the_top_eV": -0.07, "rev-vdW-DF2_prefactor_over_the_top_at_300_°C_per_s": "6.7e+12", "log10_rate_constant_per_s": {"rev-vdW-DF2": [5.8, 7.1, 8.0], "r²SCAN+rVV10": [5.3, 6.7, 7.7], "optB88-vdW": [5.9, 7.1, 8.0], "RPBE": [4.7, 6.2, 7.2], "range": [1.2, 0.9, 0.8], "range_without_RPBE": [0.6, 0.4, 0.3]}}, "backward": {"rev-vdW-DF2_zero_point_change_to_the_top_eV": -0.05, "rev-vdW-DF2_prefactor_over_the_top_at_300_°C_per_s": "5.1e+13", "log10_rate_constant_per_s": {"rev-vdW-DF2": [2.1, 4.2, 5.7], "r²SCAN+rVV10": [0.8, 3.1, 4.8], "optB88-vdW": [4.0, 5.8, 7.0], "RPBE": [7.5, 8.6, 9.5], "range": [6.7, 5.5, 4.7], "range_without_RPBE": [3.2, 2.7, 2.2]}}}, "in_rev-vdW-DF2": {"apart": {"cyclo[CCCHCHCH]*": "C to 3 Mo (×2)", "CCHCHCHC*": "C to 4 Mo (×2); C to 2 Mo (×2); C to 1 Mo"}, "along_the_path": {"before": {"eV_against_the_top_on_the_structures_mesh": -0.69, "parting_C1–C2_Å": 1.49, "bonded": "C to 3 Mo (×2)"}, "top": {"eV_against_the_top_on_the_structures_mesh": 0.0, "parting_C1–C2_Å": 2.06, "bonded": "C to 3 Mo; C to 4 Mo"}, "after": {"eV_against_the_top_on_the_structures_mesh": -0.32, "parting_C1–C2_Å": 2.63, "bonded": "C to 3 Mo (×2)"}}, "at_the_top": {"bonds_to_the_slab_Å": {"C1–Mo(s)": [2.09, 2.14, 2.37], "C2–Mo(s)": [2.15, 2.22, 2.35, 2.64]}, "own_bonds_Å": {"C2–C3": 1.41, "C3–H4": 1.09, "C3–C5": 1.4, "C5–H6": 1.09, "C1–C7": 1.4, "C5–C7": 1.4, "C7–H8": 1.09}, "bader_charge_e": -1.04, "bader_charges_e": {"C1": -0.64, "C2": -0.71, "C3": 0.01, "H4": 0.09, "C5": 0.02, "H6": 0.06, "C7": 0.03, "H8": 0.1}, "work_function_eV": {"the_layer_alone": 5.94, "with_it": 5.38}, "wavenumbers_cm-1": "311i 96 116 202 274 356 368 468 511 652 731 794 842 918 1059 1085 1118 1188 1286 1407 1441 3070 3078 3124", "to_the_nearest_spectators_Å": ["C1–O(l) 2.73", "C1–O(l) 2.75", "C1–O(l) 2.96"], "structure_Å": "C1 0.00 0.00 1.29; C2 -0.42 2.01 1.25; C3 -0.36 2.16 2.65; H4 -0.52 3.15 3.09; C5 -0.08 1.04 3.43; H6 -0.02 1.06 4.51; C7 0.11 -0.13 2.67; H8 0.35 -1.09 3.13; Mo(s) -0.32 -1.89 -0.09; Mo(s) -1.36 0.60 -0.19; Mo(s) 1.40 0.73 -0.16; Mo(s) -2.05 3.17 0.01; Mo(s) 0.65 3.27 -0.14; O(l) 2.72 -0.18 1.09; O(l) -2.74 -0.21 1.10; O(l) 0.98 -2.79 1.13"}}, "run_times": ["a search for a fragment's layers with the learned potential PET-MAD (89 atoms): 1,288 s on 16 vCPUs (AMD EPYC).", "anneals by molecular dynamics, and relaxations with a learned potential, and not DFT (76 atoms): 125 s on one shared H100.", "relaxations with a learned potential, and not DFT (76 atoms): 2 s on one shared H100.", "rev-vdW-DF2 relaxation of a slab in our DFT code, 5 runs (76 atoms): 40 to 149 s each on 16 vCPUs (AMD EPYC, Intel Xeon).", "rev-vdW-DF2 single point on a slab in our DFT code, with a search for lower electronic states, 4 runs (76 to 84 atoms): 20 to 1,382 s each on 16 vCPUs (AMD EPYC, Intel Xeon).", "a search for a fragment's poses with the learned potential PET-MAD (72 atoms): 297 s on 16 vCPUs (AMD EPYC).", "a search for a step's saddles with the learned potential PET-MAD, 4 runs (72 to 84 atoms): 291 to 964 s each on 16 vCPUs (AMD EPYC, Intel Xeon).", "a search for a fragment's poses among spectators with the learned potential PET-MAD (84 atoms): 592 s on 16 vCPUs (Intel Xeon).", "rev-vdW-DF2 search for a saddle and its ends in our DFT code, with the learned potential PET-MAD choosing the steps, 3 runs (84 atoms): 773 to 1,027 s each on 16 vCPUs (AMD EPYC, Intel Xeon).", "r²SCAN+rVV10 single point on a slab in our DFT code, with a search for lower electronic states, 2 runs (76 to 84 atoms): 150 to 507 s each on 16 vCPUs (AMD EPYC, Intel Xeon).", "optB88-vdW single point on a slab in our DFT code, with a search for lower electronic states, 2 runs (76 to 84 atoms): 68 to 114 s each on 16 vCPUs (AMD EPYC, Intel Xeon).", "RPBE single point on a slab in our DFT code, with a search for lower electronic states, 2 runs (76 to 84 atoms): 35 to 84 s each on 16 vCPUs (AMD EPYC, Intel Xeon).", "rev-vdW-DF2 force constants of an adsorbate by finite differences in our DFT code, 2 runs (84 atoms): 541 to 696 s each on 16 vCPUs (Intel Xeon)."]}